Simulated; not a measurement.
{"formula": "Rb2S5", "space_group": "P2_12_12_1", "property": "phonon spectrum", "method": {"name": "harmonic phonons by finite displacements in r²SCAN+rVV10", "program": "The DFT code for the forces and phonopy 4.13 for the interpolation, with our own scripts for the force constants and sums", "known_error": "In our tests of r²SCAN on insulators without moments, the highest optical frequency at Γ, without any longitudinal shift, was typically 1.3% from the measured one (91 crystals) and the entropy at 298 K 1.2% (62), with nine in ten within about 6 and 4%, but one soft polar mode was 30% too low."}, "notes": ["The force constants are from frozen waves at 8 distinct wavevectors, on a superlattice that is at least 13 Å across.", "The LO–TO splitting is from Born charges and ε∞ found by perturbation theory with r²SCAN.", "The sums over the modes are given whether or not the crystal survives to each temperature, and leave out anharmonicity and thermal expansion.", "An instability between the calculated wavevectors could be missed, as could a weak one to a uniform strain.", "The Debye temperature is that of a Debye spectrum with the same mean frequency, and can lie far from the usual one, which rests on the sound waves.", "The dispersion's lines are in the reciprocal axes of the conventional cell, and run from Γ up to the wave that doubles the primitive cell. A point with * is interpolated, which is least sure for the lowest branches, and can make a real mode imaginary. At ζ = 0 the longitudinal modes have their shift for that direction.", "Wavevectors q are in the reciprocal axes of the conventional cell.", "The remaining notes are on the crystal's structure and ground state.", "The gap in r²SCAN+rVV10 is typically 20 to 30% too narrow, by our tests."], "caution": "The crystal's structure or ground state is in some doubt; see the notes after the results.", "structure": {"cell": {"a": 6.551, "b": 6.833, "c": 17.374}, "sites": [["Rb", "4a", 0.0783, 0.2532, 0.1607], ["Rb", "4a", 0.1108, 0.4192, 0.5152], ["S", "4a", 0.05, 0.7567, 0.1574], ["S", "4a", 0.0585, 0.6121, 0.8042], ["S", "4a", 0.0711, 0.3705, 0.8771], ["S", "4a", 0.088, 0.9212, 0.5233], ["S", "4a", 0.25, 0.8285, 0.8486]], "relaxed_in": "r²SCAN+rVV10", "starting_structure": "a measured one from the Crystallography Open Database"}, "values": {"has_imaginary_modes": false, "highest_frequency_cm-1": 505, "optical_frequencies_at_gamma_cm-1": [23, 24, 34, 41, 41, 48, 48, 50, 50, 53, 53, 55, 56, 58, 61, 63, 63, 65, 66, 69, 69, 71, 74, 74, 75, 76, 76, 77, 82, 83, 85, 88, 93, 106, 106, 113, 115, 123, 124, 124, 124, 125, 126, 132, 133, 140, 142, 142, 143, 147, 149, 150, 154, 176, 177, 178, 181, 251, 254, 254, 256, 268, 268, 272, 272, 376, 376, 378, 378, 414, 414, 414, 415, 488, 488, 488, 491, 500, 504, 505, 505], "frequencies_at_zone_boundary_cm-1": {"q = (0, 0, 1/2)": [14, 14, 15, 15, 28, 28, 39, 39, 48, 48, 50, 50, 51, 51, 57, 57, 60, 60, 63, 63, 66, 66, 69, 69, 73, 73, 76, 76, 76, 76, 80, 80, 84, 84, 92, 92, 106, 106, 115, 115, 123, 123, 124, 124, 126, 126, 133, 133, 142, 142, 143, 143, 148, 148, 154, 154, 177, 177, 180, 180, 252, 252, 255, 255, 268, 268, 272, 272, 376, 376, 378, 378, 414, 414, 414, 414, 488, 488, 490, 490, 504, 504, 505, 505], "q = (1/2, 0, 0)": [32, 32, 38, 38, 39, 39, 44, 44, 46, 46, 49, 49, 55, 55, 57, 57, 62, 62, 66, 66, 69, 69, 72, 72, 74, 74, 77, 77, 81, 81, 82, 82, 88, 88, 91, 91, 106, 106, 109, 109, 113, 113, 115, 115, 126, 126, 127, 127, 143, 143, 144, 144, 148, 148, 150, 150, 177, 177, 178, 178, 253, 253, 256, 256, 269, 269, 272, 272, 378, 378, 378, 378, 415, 415, 416, 416, 492, 492, 495, 495, 499, 499, 502, 502], "q = (1/2, 0, 1/2)": [33, 33, 38, 38, 40, 40, 43, 43, 47, 47, 48, 48, 55, 55, 59, 59, 62, 62, 65, 65, 69, 69, 74, 74, 74, 74, 77, 77, 79, 79, 82, 82, 87, 87, 91, 91, 107, 107, 108, 108, 114, 114, 115, 115, 126, 126, 127, 127, 143, 143, 144, 144, 148, 148, 149, 149, 177, 177, 178, 178, 253, 253, 256, 256, 269, 269, 272, 272, 378, 378, 378, 378, 415, 415, 416, 416, 493, 493, 495, 495, 499, 499, 502, 502], "q = (0, 1/2, 0)": [34, 34, 37, 37, 42, 42, 47, 47, 51, 51, 54, 54, 56, 56, 65, 65, 67, 67, 70, 70, 73, 73, 74, 74, 79, 79, 79, 79, 83, 83, 85, 85, 88, 88, 93, 93, 104, 104, 109, 109, 117, 117, 120, 120, 127, 127, 132, 132, 134, 134, 143, 143, 149, 149, 149, 149, 177, 177, 178, 178, 253, 253, 257, 257, 268, 268, 270, 270, 377, 377, 378, 378, 414, 414, 415, 415, 488, 488, 490, 490, 501, 501, 501, 501], "q = (0, 1/2, 1/2)": [34, 34, 38, 38, 42, 42, 46, 46, 52, 52, 52, 52, 57, 57, 66, 66, 69, 69, 69, 69, 71, 71, 76, 76, 79, 79, 80, 80, 82, 82, 83, 83, 88, 88, 94, 94, 104, 104, 109, 109, 117, 117, 120, 120, 127, 127, 132, 132, 134, 134, 143, 143, 149, 149, 149, 149, 177, 177, 178, 178, 253, 253, 257, 257, 268, 268, 270, 270, 377, 377, 378, 378, 414, 414, 415, 415, 488, 488, 490, 490, 501, 501, 501, 501], "q = (1/2, 1/2, 0)": [40, 40, 40, 40, 46, 46, 51, 51, 56, 56, 59, 59, 61, 61, 65, 65, 70, 70, 72, 72, 74, 74, 74, 74, 77, 77, 81, 81, 84, 84, 86, 86, 89, 89, 94, 94, 106, 106, 106, 106, 110, 110, 111, 111, 131, 131, 131, 131, 136, 136, 136, 136, 148, 148, 149, 149, 176, 176, 176, 176, 256, 256, 256, 256, 269, 269, 269, 269, 378, 378, 378, 378, 416, 416, 416, 416, 492, 492, 492, 492, 498, 498, 498, 498], "q = (1/2, 1/2, 1/2)": [40, 40, 40, 40, 47, 47, 47, 47, 59, 59, 59, 59, 63, 63, 63, 63, 72, 72, 72, 72, 74, 74, 74, 74, 79, 79, 79, 79, 85, 85, 85, 85, 91, 91, 91, 91, 106, 106, 106, 106, 111, 111, 111, 111, 131, 131, 131, 131, 136, 136, 136, 136, 148, 148, 148, 148, 176, 176, 176, 176, 256, 256, 256, 256, 269, 269, 269, 269, 378, 378, 378, 378, 416, 416, 416, 416, 492, 492, 492, 492, 498, 498, 498, 498]}, "dispersion_cm-1": {"(ζ, 0, 0)": {"ζ = 0": [0, 0, 0, 23, 24, 34, 41, 41, 48, 48, 50, 51, 53, 53, 55, 57, 58, 61, 63, 63, 65, 66, 69, 70, 71, 74, 75, 75, 76, 76, 77, 83, 85, 86, 88, 93, 106, 106, 113, 115, 123, 123, 124, 125, 126, 132, 133, 135, 140, 142, 142, 143, 147, 149, 149, 154, 176, 177, 178, 181, 251, 254, 254, 256, 268, 268, 272, 273, 376, 377, 378, 378, 414, 414, 414, 415, 488, 489, 491, 494, 500, 504, 505, 505], "ζ = 1/4*": [20, 22, 31, 34, 35, 37, 40, 41, 46, 47, 51, 53, 55, 56, 58, 59, 59, 61, 62, 62, 65, 68, 70, 71, 71, 74, 75, 76, 76, 79, 80, 83, 85, 87, 90, 91, 107, 108, 111, 112, 118, 119, 120, 121, 127, 129, 130, 130, 142, 142, 143, 144, 148, 148, 149, 152, 176, 177, 178, 179, 252, 253, 254, 256, 268, 269, 272, 273, 377, 377, 378, 379, 414, 415, 415, 415, 490, 491, 493, 495, 499, 502, 503, 504], "ζ = 1/2": [32, 32, 38, 38, 39, 39, 44, 44, 46, 46, 49, 49, 55, 55, 57, 57, 62, 62, 66, 66, 69, 69, 72, 72, 74, 74, 77, 77, 81, 81, 82, 82, 88, 88, 91, 91, 106, 106, 109, 109, 113, 113, 115, 115, 126, 126, 127, 127, 143, 143, 144, 144, 148, 148, 150, 150, 177, 177, 178, 178, 253, 253, 256, 256, 269, 269, 272, 272, 378, 378, 378, 378, 415, 415, 416, 416, 492, 492, 495, 495, 499, 499, 502, 502]}, "(0, ζ, 0)": {"ζ = 0": [0, 0, 0, 23, 24, 34, 41, 43, 48, 49, 50, 50, 53, 53, 55, 56, 58, 61, 63, 64, 65, 66, 69, 69, 71, 74, 74, 75, 76, 76, 77, 82, 83, 85, 88, 94, 106, 106, 113, 118, 123, 123, 123, 124, 125, 126, 132, 139, 140, 142, 143, 143, 147, 149, 154, 155, 176, 177, 178, 181, 251, 254, 256, 257, 268, 268, 272, 272, 376, 378, 378, 379, 414, 414, 414, 415, 488, 488, 489, 492, 500, 504, 505, 505], "ζ = 1/4*": [19, 21, 31, 38, 40, 40, 44, 47, 48, 50, 51, 53, 56, 56, 58, 58, 63, 65, 66, 67, 68, 68, 70, 71, 74, 77, 77, 77, 78, 80, 81, 82, 85, 86, 89, 92, 102, 106, 111, 116, 120, 122, 122, 122, 126, 127, 133, 136, 138, 138, 142, 143, 148, 148, 153, 153, 176, 177, 178, 180, 252, 254, 256, 257, 267, 269, 270, 272, 376, 378, 378, 379, 414, 414, 414, 415, 487, 488, 489, 491, 500, 503, 503, 504], "ζ = 1/2": [34, 34, 37, 37, 42, 42, 47, 47, 51, 51, 54, 54, 56, 56, 65, 65, 67, 67, 70, 70, 73, 73, 74, 74, 79, 79, 79, 79, 83, 83, 85, 85, 88, 88, 93, 93, 104, 104, 109, 109, 117, 117, 120, 120, 127, 127, 132, 132, 134, 134, 143, 143, 149, 149, 149, 149, 177, 177, 178, 178, 253, 253, 257, 257, 268, 268, 270, 270, 377, 377, 378, 378, 414, 414, 415, 415, 488, 488, 490, 490, 501, 501, 501, 501]}, "(0, 0, ζ)": {"ζ = 0": [0, 0, 0, 23, 24, 34, 41, 41, 48, 48, 50, 50, 53, 53, 55, 56, 58, 61, 63, 64, 65, 67, 69, 69, 71, 74, 74, 75, 76, 76, 77, 82, 85, 87, 90, 93, 106, 106, 115, 115, 123, 123, 124, 124, 125, 126, 133, 133, 142, 142, 143, 143, 147, 149, 154, 154, 176, 178, 180, 181, 251, 254, 254, 256, 268, 268, 272, 272, 376, 377, 378, 378, 414, 414, 414, 415, 488, 489, 490, 491, 504, 505, 505, 505], "ζ = 1/4*": [7, 8, 14, 20, 21, 36, 38, 42, 44, 49, 50, 51, 51, 52, 56, 58, 58, 61, 63, 63, 65, 67, 68, 69, 72, 73, 75, 76, 76, 77, 77, 82, 84, 86, 90, 93, 106, 106, 115, 115, 123, 123, 124, 124, 125, 126, 133, 133, 142, 142, 143, 143, 148, 149, 154, 154, 176, 178, 180, 181, 251, 253, 255, 256, 268, 268, 272, 272, 376, 376, 378, 378, 414, 414, 414, 415, 488, 488, 490, 491, 504, 505, 505, 505], "ζ = 1/2": [14, 14, 15, 15, 28, 28, 39, 39, 48, 48, 50, 50, 51, 51, 57, 57, 60, 60, 63, 63, 66, 66, 69, 69, 73, 73, 76, 76, 76, 76, 80, 80, 84, 84, 92, 92, 106, 106, 115, 115, 123, 123, 124, 124, 126, 126, 133, 133, 142, 142, 143, 143, 148, 148, 154, 154, 177, 177, 180, 180, 252, 252, 255, 255, 268, 268, 272, 272, 376, 376, 378, 378, 414, 414, 414, 414, 488, 488, 490, 490, 504, 504, 505, 505]}}, "density_of_states": {"bin_width_cm-1": 40, "percent_of_modes": [5, 30, 17, 16, 5, 0, 10, 0, 0, 5, 5, 0, 10]}, "mean_frequency_cm-1": 176, "mean_frequency_by_element_cm-1": {"Rb": 74, "S": 217}, "debye_temperature_of_the_mean_frequency_K": 338, "widest_gap_cm-1": 103, "branch_groups": [{"branches": 36, "range_cm-1": [0, 94], "kinetic_energy_percent": {"Rb": 58, "S": 42}}, {"branches": 20, "range_cm-1": [102, 155], "kinetic_energy_percent": {"S": 85, "Rb": 15}}, {"branches": 4, "range_cm-1": [176, 181], "kinetic_energy_percent": {"S": 97}}, {"branches": 4, "range_cm-1": [251, 257], "kinetic_energy_percent": {"S": 100}}, {"branches": 4, "range_cm-1": [267, 273], "kinetic_energy_percent": {"S": 100}}, {"branches": 4, "range_cm-1": [376, 379], "kinetic_energy_percent": {"S": 100}}, {"branches": 4, "range_cm-1": [414, 416], "kinetic_energy_percent": {"S": 100}}, {"branches": 8, "range_cm-1": [487, 505], "kinetic_energy_percent": {"S": 100}}], "zero_point_energy_meV_per_atom": 32.8, "vibrational_free_energy_meV_per_atom": {"50 K": 31, "100 K": 25, "200 K": 1, "298 K": -33, "600 K": -182, "1000 K": -437}, "vibrational_entropy_J_per_K_mol_atoms": {"50 K": 7.0, "100 K": 16.4, "200 K": 29.4, "298 K": 38.2, "600 K": 54.7, "1000 K": 67.3}, "isochoric_heat_capacity_J_per_K_mol_atoms": {"50 K": 10.5, "100 K": 16.3, "200 K": 21.0, "298 K": 22.8, "600 K": 24.3, "1000 K": 24.7}, "isochoric_specific_heat_at_298_K_J_per_g_K": 0.482, "mean_on_site_force_constant_N_per_m": {"Rb": 31, "S": 134}, "rms_displacement_along_one_axis_at_298_K_Å": {"Rb": 0.162, "S": 0.17}, "rms_displacement_along_one_axis_at_0_K_Å": {"Rb": 0.056, "S": 0.066}, "rms_displacement_by_axis_at_298_K_Å": {"Rb": {"a": 0.165, "b": 0.156, "c": 0.164}, "S": {"a": 0.161, "b": 0.175, "c": 0.174}}}, "ground_state": {"method": "r²SCAN+rVV10", "program": "dft", "energy_above_hull_meV_per_atom": 0, "magnetic_order": "none"}, "notes_on_the_results": {"notes": ["The optical frequencies at Γ are without the shift of the longitudinal modes, which takes none above the highest.", "The zone's boundary is listed only where a wave doubles the cell. The softest mode there has 56% of its kinetic energy on Rb and 44% on S, and moves the atoms mostly along b.", "The remaining notes are on the crystal's structure and ground state.", "Learned potentials relaxed some other structures of this formula and put them higher, and DFT didn't calculate them, so one may still be lower."]}, "run_times": {"this_property": ["r²SCAN+rVV10 single point, 190 runs: from 16 s (28 atoms, 64 k-points) to 2.1 min (56 atoms, 32 k-points) on 16 vCPUs, summing to 2.5 h.", "r²SCAN DFPT permittivity and Born charges with their ground state (28 atoms, 18 k-points, further k-points of its own for the field's response): 46 s on 16 vCPUs (AMD EPYC).", "phonopy, phonon spectrum and thermal properties from given force constants (28 atoms): 8 s on 4 vCPUs (Intel Xeon).", "phonopy, phonon density of states from given force constants (28 atoms): 2 s on 4 vCPUs (Intel Xeon).", "phonopy, phonon dispersion from given force constants (28 atoms): 2 s on 4 vCPUs (Intel Xeon).", "Together these used 40 vCPU-hours."]}}